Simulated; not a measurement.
{"formula": "C11H14N2O4S", "space_group": "P2_1", "property": "relaxed structure and formation energy", "method": {"name": "r²SCAN+rVV10", "program": "dft", "known_error": "On molecular and organic crystals with hydrogen in our tests, none with a Hubbard U, it put 14 formation energies 0.1 eV per atom below their measured enthalpies, and made volumes 5% too small, on average. Its competing phases and elements may have used any of our builds. Put on one zero, their energies agreed within 0.13 meV per atom in nine of ten, but about one magnetic run in fifty ended in another state."}, "notes": ["The hull is built from a list of measured and predicted phases of these elements, in the same method. Most of those were relaxed by a learned potential and then loosely by DFT, which in a few left the potential's cell as it was.", "The formation energy leaves out zero-point energy, which matters with so much hydrogen, and in our tests those of compounds rich in N–H bonds lay 0.06 to 0.19 eV per atom below their measured enthalpies.", "The cohesive energy is relative to free atoms, and not to free molecules.", "An organic compound can lie far above the hull and still keep, since its bonds change only over high barriers.", "The groups are judged by their atoms' distances, and leave out bonds to metals.", "A label such as C1 counts that element's sites, in the structure's order.", "The formation energy is relative to graphite, H₂ molecules, O₂ molecules, N₂ molecules and orthorhombic S₈.", "Our list of phases has no other structure of this formula, so none was compared.", "In a crystal of molecules, the gap in r²SCAN+rVV10 was typically 35 to 45% narrower than by G₀W₀ in our tests."], "values": {"formation_energy_eV_per_atom": -0.288, "energy_above_hull_meV_per_atom": 217, "cohesive_energy_eV_per_atom": 4.71, "band_gap_eV": 3.27, "gap_is_direct": false, "least_direct_gap_eV": 3.43, "density_g_per_cm3": 1.5, "volume_Å3_per_atom": 9.32, "magnetic_order": "none", "covalent_groups_of_non_metals_per_formula_unit": {"C11H14N2O4S": 1}, "dimensions_of_bonding": 0, "is_polar": true, "nearest_neighbours_Å": {"H–N": 1.02, "C–H": 1.08, "C–O": 1.22, "C–C": 1.34, "O–S": 1.44}, "neighbours": {"C1, C2, C3, C4 and C7": "1 H at 1.08 to 1.09 Å and 2 C at 1.39 to 1.40 Å (C–C–C 120 to 121°)", "C5": "3 C (2 at 1.40 and 1 at 1.47 Å)", "C6": "3 H at 1.09 Å and 1 S at 1.75 Å", "C8": "2 O at 1.22 and 1.35 Å and 1 N at 1.36 Å", "C9": "3 H at 1.09 Å and 1 O at 1.44 Å", "C10": "2 C at 1.34 and 1.47 Å and 1 N at 1.41 Å", "C11": "1 H at 1.08 Å, 1 C at 1.34 Å and 1 N at 1.40 Å (C–C–N 122°)", "H1, H2, H3, H4, H5, H6, H7, H8, H9, H10, H12 and H13": "1 C at 1.08 to 1.09 Å", "H11": "1 N at 1.02 Å, facing 1 O at 2.12 Å (N–H···O 165°)", "H14": "1 N at 1.02 Å, facing 1 O at 1.91 Å (N–H···O 164°)", "O1": "1 C at 1.22 Å", "O2 and O3": "1 S at 1.44 to 1.45 Å", "O4": "2 C at 1.35 and 1.44 Å (116° apart)", "N1": "1 H at 1.02 Å and 2 C at 1.36 and 1.41 Å (C–N–C 121°)", "N2": "1 H at 1.02 Å, 1 C at 1.40 Å and 1 S at 1.63 Å (C–N–S 121°)", "S": "2 O at 1.44 and 1.45 Å (119° apart), 1 N at 1.63 Å and 1 C at 1.75 Å"}, "lowest_mixture_of_other_formulas": [{"formula": "C", "share_of_atoms": 0.333}, {"formula": "H2O", "space_group": "R-3", "share_of_atoms": 0.25, "formation_energy_eV_per_atom": -1.067, "structure_is_from": "the Materials Project"}, {"formula": "(NH4)2S", "space_group": "Fm-3m", "share_of_atoms": 0.201, "formation_energy_eV_per_atom": -0.377, "structure_is_from": "OQMD"}, {"formula": "(NH4)2CO3·H2O", "space_group": "Pnma", "share_of_atoms": 0.177, "formation_energy_eV_per_atom": -0.855, "structure_is_from": "OQMD"}, {"formula": "(NH4)2S5", "space_group": "P2_1/c", "share_of_atoms": 0.039, "formation_energy_eV_per_atom": -0.3, "structure_is_from": "the Materials Project"}], "energy_above_that_mixture_meV_per_atom": 217}, "structure": {"cell": {"a": 4.999, "b": 9.216, "c": 13.125, "beta": 99.25}, "sites": [["C", "2a", 0.05, 0, 0.2534], ["C", "2a", 0.0939, 0.9158, 0.083], ["C", "2a", 0.1313, 0.4981, 0.9583], ["C", "2a", 0.1841, 0.9173, 0.1889], ["C", "2a", 0.1745, 0.5843, 0.7873], ["C", "2a", 0.2314, 0.6223, 0.3733], ["C", "2a", 0.2624, 0.5829, 0.8941], ["C", "2a", 0.2782, 0.9112, 0.7918], ["C", "2a", 0.2918, 0.1502, 0.8565], ["C", "2a", 0.3174, 0.6721, 0.7201], ["C", "2a", 0.3575, 0.6266, 0.6265], ["H", "2a", 0.1235, 0.0032, 0.3358], ["H", "2a", 0.1175, 0.7235, 0.3668], ["H", "2a", 0.1226, 0.5395, 0.4095], ["H", "2a", 0.1521, 0.1163, 0.9074], ["H", "2a", 0.1972, 0.8519, 0.0317], ["H", "2a", 0.1829, 0.2072, 0.7898], ["H", "2a", 0.2039, 0.4954, 0.0406], ["H", "2a", 0.2701, 0.5852, 0.2982], ["H", "2a", 0.3053, 0.5171, 0.6006], ["H", "2a", 0.3627, 0.8564, 0.2221], ["H", "2a", 0.3672, 0.3252, 0.2402], ["H", "2a", 0.4475, 0.2206, 0.8973], ["H", "2a", 0.4385, 0.6467, 0.9259], ["H", "2a", 0.4535, 0.823, 0.5626], ["O", "2a", 0.0354, 0.9039, 0.7936], ["O", "2a", 0.3191, 0.0147, 0.5312], ["O", "2a", 0.3184, 0.2703, 0.5933], ["O", "2a", 0.4333, 0.0276, 0.8234], ["N", "2a", 0.4316, 0.8056, 0.7581], ["N", "2a", 0.4863, 0.7134, 0.5617], ["S", "2a", 0.4541, 0.1535, 0.5496]], "relaxed_in": "r²SCAN+rVV10", "before_relaxation": {"source": "a measured one from the Crystallography Open Database", "space_group": "P2_1", "cell": {"a": 5.05, "b": 9.265, "c": 13.231, "beta": 98.5}, "sites": [["C", "2a", 0.0443, 0, 0.2512], ["C", "2a", 0.0871, 0.914, 0.0835], ["C", "2a", 0.1357, 0.4941, 0.9568], ["C", "2a", 0.1767, 0.9176, 0.1873], ["C", "2a", 0.1788, 0.5817, 0.7884], ["C", "2a", 0.2337, 0.6202, 0.3777], ["C", "2a", 0.2663, 0.5783, 0.8928], ["C", "2a", 0.2766, 0.9065, 0.7896], ["C", "2a", 0.285, 0.1444, 0.8538], ["C", "2a", 0.3209, 0.6688, 0.7204], ["C", "2a", 0.3586, 0.6242, 0.6283], ["H", "2a", 0.1057, 0.0008, 0.3226], ["H", "2a", 0.1307, 0.7102, 0.3698], ["H", "2a", 0.1344, 0.5476, 0.4108], ["H", "2a", 0.1571, 0.1117, 0.898], ["H", "2a", 0.1778, 0.8569, 0.0398], ["H", "2a", 0.1883, 0.1927, 0.7935], ["H", "2a", 0.1987, 0.4913, 0.0281], ["H", "2a", 0.2625, 0.585, 0.3103], ["H", "2a", 0.3, 0.5304, 0.6063], ["H", "2a", 0.33, 0.8632, 0.2149], ["H", "2a", 0.398, 0.3207, 0.237], ["H", "2a", 0.4122, 0.212, 0.8916], ["H", "2a", 0.4171, 0.6342, 0.9208], ["H", "2a", 0.447, 0.8017, 0.561], ["O", "2a", 0.0371, 0.8994, 0.789], ["O", "2a", 0.3242, 0.015, 0.5294], ["O", "2a", 0.3242, 0.266, 0.592], ["O", "2a", 0.4277, 0.0222, 0.8222], ["N", "2a", 0.432, 0.8023, 0.7576], ["N", "2a", 0.4832, 0.712, 0.5624], ["S", "2a", 0.4572, 0.1518, 0.5471]]}}, "measured": ["Measured at 100 K: a = 5.050 Å, b = 9.265 Å, c = 13.231 Å and β = 98.50° (Chuprakov et al., Journal of the American Chemical Society, 2014; COD 4120684). The relaxed volume is 2.5% smaller. In the measured cell, the relaxed fractional coordinates put every atom but H within 0.07 Å of its measured place, and every H within 0.20 Å. A measured place of H is often rough, above all where it was found with X-rays, which hardly see H and put it too near the atom that it is bonded to."], "notes_on_the_results": {"notes": ["DFT reaches this structure both by itself and after a learned potential has taken the relaxation's first steps. No distortion of lower symmetry was looked for, except any that an order of spins or orbitals brings, so the crystal may be unstable against one.", "The strongest bonds, judged by their lengths, form separate C₁₁H₁₄O₄N₂S groups, and the shortest contact between those is H–O at 1.91 Å. Between atoms other than H it is O–N at 2.91 Å.", "No moments survive from a start with parallel spins.", "The band gap is indirect, from the zone-boundary point k = (0.5, 0, 0) to the zone-boundary point k = (0, 0, 0.5). The least direct gap lies at the zone-boundary point k = (0.5, 0, 0). Here k is in the reciprocal axes of the conventional cell."]}, "run_times": {"relaxation_and_ground_state": ["The learned potential PET-MAD, first guess at the structure, which DFT may not use (64 atoms): 50 s on 4 vCPUs (AMD EPYC).", "r²SCAN+rVV10 single point, 2 runs (64 atoms, 16 k-points, spin-polarised): 25 to 28 s each on 16 vCPUs (Intel Xeon).", "r²SCAN+rVV10 relaxation, 3 runs (64 atoms): from 31 s (72 k-points, 2 steps) to 54 s (16 k-points, 15 steps) on 16 vCPUs (Intel Xeon), summing to 2.1 min.", "r²SCAN+rVV10 single point with band energies, 3 runs (64 atoms, 16 k-points): from 21 s (bands at 10 k-points) to 49 s (bands at 68 k-points) on 16 vCPUs (Intel Xeon), summing to 95 s.", "Together these used 76 vCPU-minutes."]}}